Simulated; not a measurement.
{"material": "WRh₃ on AlN(000-1)", "family": "contacts to nitride semiconductors", "design": {"semiconductor": "AlN", "face": "(000-1)", "contact": "WRh3"}, "name": "WRh₃ on AlN(000-1)", "semiconductor": "AlN", "semiconductor_face": "(000-1)", "contact": "WRh3", "contact_structure": "relaxed from COD 1523678", "contact_space_group": "P6_3/mmc", "spin": "none, so any magnetic order is left out", "terminating_element": null, "segregated_element": null, "method": "Periodic cells of alternating semiconductor and contact, each with two interfaces and its own orientation of the contact, which takes the strain. The learned potential PET-MAD chose each cell's endings and arrangement. Our DFT code then relaxed all but the semiconductor's middle in r²SCAN (PAW, 480 eV). A barrier joins r²SCAN's Fermi level to the bulk's HSE06 band edges through the electrostatic potential in that middle, with spin–orbit coupling in the valence edge. It is the named face's, and the interface energy is the mean of that face's and the opposite one's. The interface energy is against the bulk semiconductor and the strained contact, whose strain energy is the learned potential's, at the chemical potentials given, which are in the middle of any range that is left free, and against the pure element for any added atoms. That with no reservoir has each cell at the potentials that favour it least, of those that the two crystals allow. A relaxation has settled once its forces are under 0.12 eV/Å and the next step promises under 0.03 eV, or once they are under 0.35 eV/Å and two steps have gained under 0.03 eV.", "check_against_measurements": {"summary": "This method failed its comparison with measurements on such contacts. Against published electron barriers of 13 contacts on GaN and AlN, it was 1.16 eV off (root mean square), though studies of n-type and p-type layers differ by more than that among themselves. Within one study, the difference between two contacts was 1.00 eV off, which is worse than the 0.42 eV of predicting none. AlGaN₂, BN, most compounds and interface energies are unchecked. That comparison came before the search was made to favour stoichiometric faces, and a rerun of most of its cases was still worse than predicting none. The calculated gaps of GaN and AlN are 3.15 and 5.61 eV, against a measured 3.43 (Liu et al., MRS Proceedings) and 6.02 (Physical Review B 82, 075208, 2010). So these values are this method's, and aren't known to be a real contact's.", "properties": {}}, "notes": ["with one cell, the barrier is that of the arrangement found, and another search could give a different one", "on this polar face the barrier is rough, as the potential's slope in the semiconductor's middle is followed in a straight line to the face", "every interface is clean and at 0 K; the search lets the outer 3 to 4 Å of each crystal mix, which for a reactive metal can take up most or all of the contact, as that may be only 11 Å thick", "the search is short and can miss the lowest arrangement, and the barriers have no image lowering or band bending", "the k-mesh is shifted to leave out the zone's centre, so states at a band's very edge aren't sampled; a negative barrier means that the Fermi level lies in the band, and its size is rough", "VASP supplied the band edges' small steps from the k-mesh to the true extrema, and the spin–orbit shift", "in choosing the cells, any more or less N than a stoichiometric face has was priced at whichever end of the semiconductor's range of chemical potentials favours it least", "the search could add or remove outer atoms, so the element that meets the contact needn't be the one that usually ends this face"], "electron_barrier_eV": 2.53, "hole_barrier_eV": 3.08, "hse06_band_gap_eV": 5.61, "interface_energy_J_per_m2": 2.48, "interface_energy_with_no_reservoir_J_per_m2": 2.72, "values_are": "means over the cells", "cells_without_a_result": 0, "barrier_standard_error_eV": 0.27, "barrier_standard_error_is": "from the 0.27 eV by which such a contact's cells usually scatter", "chemical_potentials_against_the_elements_eV": {"Al": -1.63, "N": -1.63, "W": -0.56, "Rh": -0.19}, "cells": [{"contact_face": "(0001)", "contact_strains_percent": [-1.6, -1.6], "area_angstrom2": 25.1, "formula": "Al27N27Rh19W5", "electron_barrier_eV": 2.53, "hole_barrier_eV": 3.08, "interface_energy_J_per_m2": 2.48, "rough_electron_barrier_at_the_opposite_face_eV": 3.34, "k_mesh": [6, 6, 1], "largest_force_eV_per_angstrom": 0.106, "relaxation_settled": true, "thickest_mixed_layer_angstrom": 0.0, "contact_atoms": 24, "contact_atoms_over_3.6_angstrom_from_the_semiconductors": 16, "structure_from_the_learned_potential": {"lattice_angstrom": [[4.659, 2.69, 0.0], [-4.659, 2.69, 0.0], [0.02, -0.008, 35.876]], "species": ["W", "Rh", "Rh", "Rh", "Rh", "Rh", "Rh", "Rh", "Al", "Al", "Al", "N", "N", "N", "Al", "Al", "Al", "N", "N", "N", "Al", "Al", "Al", "N", "N", "N", "Al", "Al", "Al", "N", "N", "N", "Al", "Al", "Al", "N", "N", "N", "Al", "Al", "Al", "N", "N", "N", "Al", "Al", "Al", "N", "N", "N", "Al", "Al", "Al", "N", "N", "N", "Al", "Al", "Al", "N", "N", "N", "W", "Rh", "Rh", "Rh", "Rh", "Rh", "Rh", "W", "Rh", "Rh", "Rh", "W", "Rh", "Rh", "Rh", "W"], "cartesian_positions_angstrom": [[-0.018, 1.796, -14.878], [-0.025, 4.524, -14.874], [2.287, 3.121, -14.872], [-2.315, 3.135, -14.874], [-0.753, 3.133, -12.711], [-0.802, 0.49, -12.707], [1.51, 1.768, -12.708], [1.539, 4.488, -12.45], [-4.612, 2.67, -10.295], [1.545, 2.739, -10.295], [-1.592, 2.658, -10.294], [3.131, 3.564, -9.675], [-0.031, 3.575, -9.674], [1.559, 0.928, -9.674], [-0.008, 3.584, -7.755], [1.554, 0.905, -7.755], [3.112, 3.581, -7.755], [1.552, 2.695, -7.177], [-1.557, 2.686, -7.177], [-4.654, 2.688, -7.177], [-1.554, 2.689, -5.269], [0.002, -0.001, -5.269], [1.553, 2.691, -5.269], [1.553, 0.897, -4.683], [-1.553, 0.896, -4.683], [-0.001, 3.586, -4.683], [1.553, 0.897, -2.781], [-1.553, 0.897, -2.781], [0.0, 3.586, -2.781], [-1.553, 2.69, -2.193], [0.0, 0.0, -2.193], [1.553, 2.69, -2.193], [-1.553, 2.69, -0.294], [0.0, 0.0, -0.294], [1.553, 2.69, -0.294], [1.553, 0.897, 0.294], [-1.553, 0.897, 0.294], [0.0, 3.586, 0.294], [1.553, 0.897, 2.193], [-1.553, 0.897, 2.193], [0.0, 3.586, 2.193], [-1.553, 2.69, 2.781], [0.0, 0.0, 2.781], [1.553, 2.69, 2.781], [-1.553, 2.69, 4.67], [0.001, -0.001, 4.67], [1.555, 2.69, 4.67], [1.551, 0.897, 5.282], [-1.551, 0.897, 5.282], [0.0, 3.583, 5.283], [-0.0, 3.58, 7.164], [1.548, 0.9, 7.164], [-1.547, 0.9, 7.164], [0.001, 5.365, 7.786], [1.565, 2.697, 7.786], [-1.566, 2.696, 7.786], [0.002, 5.311, 9.662], [1.613, 2.723, 9.663], [-1.61, 2.721, 9.664], [-0.003, 3.499, 10.257], [1.48, 0.94, 10.259], [-1.475, 0.934, 10.258], [0.007, 1.793, 11.898], [-0.003, 4.394, 12.302], [2.41, 3.172, 12.3], [-2.395, 3.182, 12.3], [0.73, 0.432, 14.411], [0.818, 3.098, 14.413], [-1.536, 1.841, 14.413], [3.109, 1.79, 14.45], [-2.338, 3.135, 16.62], [0.008, 4.469, 16.62], [2.339, 3.144, 16.622], [0.003, 1.79, 16.615], [-3.866, 3.132, 18.824], [0.775, 3.15, 18.825], [-1.562, 1.781, 18.826], [3.108, 1.792, 18.833]]}, "structure_relaxed_in_r2scan": {"lattice_angstrom": [[4.659, 2.69, 0.0], [-4.659, 2.69, 0.0], [0.012, -0.012, 35.831]], "species": ["W", "Rh", "Rh", "Rh", "Rh", "Rh", "Rh", "Rh", "Al", "Al", "Al", "N", "N", "N", "Al", "Al", "Al", "N", "N", "N", "Al", "Al", "Al", "N", "N", "N", "Al", "Al", "Al", "N", "N", "N", "Al", "Al", "Al", "N", "N", "N", "Al", "Al", "Al", "N", "N", "N", "Al", "Al", "Al", "N", "N", "N", "Al", "Al", "Al", "N", "N", "N", "Al", "Al", "Al", "N", "N", "N", "W", "Rh", "Rh", "Rh", "Rh", "Rh", "Rh", "W", "Rh", "Rh", "Rh", "W", "Rh", "Rh", "Rh", "W"], "cartesian_positions_angstrom": [[-0.006, 1.788, -14.793], [-0.017, 4.501, -14.901], [2.31, 3.12, -14.911], [-2.311, 3.134, -14.914], [-0.763, 3.142, -12.701], [-0.822, 0.476, -12.7], [1.524, 1.76, -12.7], [1.528, 4.487, -12.474], [-4.609, 2.672, -10.297], [1.54, 2.742, -10.301], [-1.592, 2.655, -10.298], [3.127, 3.566, -9.665], [-0.029, 3.577, -9.66], [1.559, 0.927, -9.664], [-0.007, 3.585, -7.761], [1.555, 0.904, -7.763], [3.111, 3.581, -7.763], [1.552, 2.693, -7.169], [-1.556, 2.687, -7.169], [-4.655, 2.69, -7.169], [-1.554, 2.689, -5.272], [0.001, -0.0, -5.272], [1.553, 2.691, -5.271], [1.552, 0.897, -4.678], [-1.552, 0.897, -4.678], [-0.0, 3.586, -4.678], [1.553, 0.897, -2.781], [-1.553, 0.897, -2.781], [0.0, 3.586, -2.781], [-1.553, 2.69, -2.193], [0.0, 0.0, -2.193], [1.553, 2.69, -2.193], [-1.553, 2.69, -0.294], [0.0, 0.0, -0.294], [1.553, 2.69, -0.294], [1.553, 0.897, 0.294], [-1.553, 0.897, 0.294], [0.0, 3.586, 0.294], [1.553, 0.897, 2.193], [-1.553, 0.897, 2.193], [0.0, 3.586, 2.193], [-1.553, 2.69, 2.781], [0.0, 0.0, 2.781], [1.553, 2.69, 2.781], [-1.554, 2.691, 4.678], [-0.001, -0.002, 4.678], [1.555, 2.69, 4.678], [1.55, 0.898, 5.272], [-1.551, 0.899, 5.273], [0.0, 3.584, 5.273], [-0.001, 3.58, 7.17], [1.548, 0.901, 7.169], [-1.547, 0.9, 7.17], [0.002, 5.37, 7.762], [1.561, 2.695, 7.763], [-1.563, 2.694, 7.764], [0.001, 5.341, 9.662], [1.586, 2.71, 9.664], [-1.587, 2.708, 9.666], [-0.003, 3.543, 10.219], [1.515, 0.923, 10.228], [-1.512, 0.914, 10.221], [0.01, 1.776, 12.103], [0.005, 4.395, 12.256], [2.409, 3.168, 12.263], [-2.384, 3.175, 12.265], [0.741, 0.429, 14.354], [0.81, 3.091, 14.355], [-1.536, 1.82, 14.358], [3.116, 1.784, 14.38], [-2.332, 3.127, 16.572], [0.003, 4.46, 16.578], [2.341, 3.13, 16.575], [0.004, 1.779, 16.572], [-3.869, 3.121, 18.764], [0.783, 3.126, 18.765], [-1.55, 1.775, 18.766], [3.11, 1.78, 18.786]]}}], "notes_on_the_results": {"notes": ["the search could add or remove atoms at the chemical potentials given, as if from a reservoir, and the interface energy includes what that gained; had the two crystals been their only source, with pure elements left over, the same cells would give 2.72 J/m², or less if those elements reacted in turn"]}, "run_times": ["structure search with the learned potential PET-MAD (78 atoms): 335 s on 16 vCPUs (Intel Xeon).", "r²SCAN relaxation in our DFT code (78 atoms): 220 s on 16 vCPUs (AMD EPYC).", "r²SCAN single point in our DFT code (78 atoms): 222 s on 16 vCPUs (AMD EPYC)."]}